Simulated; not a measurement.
{"formula": "La2CuPtO6", "space_group": "P2_1/c", "property": "a calculation that gave no result", "of": {"calculation": "magnetocrystalline anisotropy", "settings": {"functional": "r2SCAN", "self-consistent": false}}, "method": {"name": "magnetocrystalline anisotropy, for the crystal as relaxed in r²SCAN+U (U = 3 eV on Cu)", "program": "dft"}, "notes": ["The remaining notes are on the crystal's structure and ground state.", "In our tests on ten oxides and oxychlorides of divalent Cu, the gap in r²SCAN with a U missed measured ones by 0.4 eV on average, and was from 1.0 too narrow to 0.4 too wide.", "r²SCAN+U can choose the wrong magnetic order, or give one to a crystal that really has none.", "Where Cu is beyond divalent, the gap and the moments can be false: r²SCAN with a U gave both to LaCuO₃, whose films are paramagnetic metals (Wang et al., arXiv:2504.07369, 2025)."], "structure": {"cell": {"a": 5.628, "b": 5.865, "c": 9.464, "beta": 125.98}, "sites": [["La", "4e", 0.2632, 0.0594, 0.75], ["Cu", "2a", 0, 0, 0], ["Pt", "2d", 0.5, 0, 0.5], ["O", "4e", 0.1537, 0.0268, 0.2454], ["O", "4e", 0.2522, 0.6953, 0.0452], ["O", "4e", 0.3553, 0.2113, 0.0466]], "relaxed_in": "r²SCAN+U (U = 3 eV on Cu)", "starting_structure": "a calculated one from the Alexandria database"}, "ground_state": {"method": "r²SCAN+U", "program": "dft", "energy_above_hull_meV_per_atom": 0, "magnetic_order": "ferromagnetic"}, "notes_on_the_results": {"notes": ["The anisotropy is not settled, since second variation couldn't be solved, and self-consistent runs alone aren't made for an order of so low a symmetry. The finest k-mesh has 64 points, with a smearing of 0.05 eV."]}, "run_times": {"this_calculation": ["r²SCAN single point with force-theorem magnetic anisotropy, stopped by an error (20 atoms, 64 k-points, spin-polarised): 42 s on 16 vCPUs (AMD EPYC).", "r²SCAN single point (20 atoms, 64 k-points, spin-polarised): 28 s on 16 vCPUs (AMD EPYC).", "pymatgen, Ewald sums of magnetic dipoles: 1 s on 4 vCPUs (AMD EPYC).", "Together these used 19 vCPU-minutes."]}}